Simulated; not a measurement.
{"formula": "Y2Ti3O9", "space_group": "Pnma", "property": "large polarons", "method": {"name": "r²SCAN, by Fröhlich's model and Feynman's solution of it, from the band masses, the Born charges and the vibrations at Γ", "program": "dft", "known_error": "In our tests on six simple semiconductors and halides, the electrons' coupling lay within 20% of the value that follows from measurements in five (listed by Devreese, arXiv:cond-mat/0004497) and was half of it in CuCl (whose measured phonon we took from memory), and holes, edges of d or f bands and compounds of Pb, Bi or Po weren't tested."}, "notes": ["Masses are in electron masses, at the polar phonons' energy from each band edge, and α is the Fröhlich coupling. The model leaves out short-range forces, which can trap a carrier whatever its α.", "Here k is in the reciprocal vectors of the cell that is given.", "The remaining notes are on the crystal's structure and ground state.", "The gap in r²SCAN is typically 20 to 30% too narrow, by our tests."], "caution": "Some of these results are doubtful; see the notes after them.", "values": {"electron_frohlich_coupling": null, "electron_polaron_binding_meV": null, "electron_polaron_mass_m_e": null, "hole_frohlich_coupling": null, "hole_polaron_binding_meV": null, "hole_polaron_mass_m_e": null, "mean_longitudinal_polar_phonon_meV": null}, "structure": {"cell": {"a": 16.378, "b": 7.613, "c": 5.265}, "sites": [["Y", "4c", 0.0167, 0.25, 0.4902], ["Y", "4c", 0.1864, 0.25, 0.0166], ["Ti", "4a", 0, 0, 0], ["Ti", "8d", 0.1662, 0.5074, 0.5046], ["O", "4c", 0.1546, 0.25, 0.6036], ["O", "4c", 0.33, 0.25, 0.9377], ["O", "4c", 0.492, 0.25, 0.587], ["O", "8d", 0.062, 0.5307, 0.6861], ["O", "8d", 0.0958, 0.0664, 0.2081], ["O", "8d", 0.242, 0.534, 0.7724]], "relaxed_in": "r²SCAN", "starting_structure": "a calculated one from the Materials Project"}, "ground_state": {"method": "r²SCAN", "program": "dft", "energy_above_hull_meV_per_atom": 52, "magnetic_order": "none"}, "notes_on_the_results": {"notes": ["A vibration at Γ is imaginary, at 109i cm⁻¹, so the crystal would distort. That vibration's kinetic energy is 84% Ti and 15% O.", "ε∞ is 5.69. What follows is for the undistorted crystal, and leaves out any vibration that stays imaginary with the long wave's own field. By the others, 1/ε∞ − 1/ε₀, as a mean over directions, is 0.170. The longitudinal polar modes that screen most lie between 61 and 104 meV. Of all this, only ε∞ counts as a value.", "Electrons, at a point near k = (0, 0, 0.3): the conductivity mass is 0.58, and α uses ⟨√m⟩² = 1.5. Summed over the polar modes, α is 2.67, and with a mean phonon of 85 meV the length √(ħ/2mω) is 5.5 Å. That is only a few atomic spacings, so the model's values are rough, and the carrier may well trap itself and hop. The polaron is bound by 235 meV, and its mass is 0.89. With the band's anisotropy, the coupling is taken to add to the polaron's mass as α = 2.23 would in a round band. By direction and band, the masses run from about 0.71 to 8.3 or more, so one mass stands for them only roughly. Another valley at the zone-boundary point k = (0.5, 0, 0.5), 0.07 eV further from the gap, is left out. None of these numbers for the electrons counts as a value, since the crystal would distort, and since their band is so far from a parabola that the fitted conductivity mass may be far too light.", "Holes, at Γ: the conductivity mass is 1.7, and α uses ⟨√m⟩² = 5.5, over 2 bands. Summed over the polar modes, α is 5.11, and with a mean phonon of 85 meV the length √(ħ/2mω) is 2.9 Å. The polaron is bound by 467 meV, and its mass is 6.3. The bands' mixing, which is left out, would make the polaron heavier. By direction and band, the masses run from about 1.1 to 36 or more, so one mass stands for them only roughly. The polaron's binding and mass are unsure, and α is rough, since the length is too short for a model that treats the crystal as a continuum. None of these numbers for the holes counts as a value, since the crystal would distort, and since in some directions their band turns back short of the energy at which its mass is fitted, which can make the conductivity mass several times too light."]}, "run_times": {"this_property": ["r²SCAN DFPT Γ-point phonons, permittivity and Born charges with their ground state (56 atoms, 24 k-points, further k-points of its own for the field's response): 7.1 min on 16 vCPUs (AMD EPYC).", "r²SCAN single point with band energies, 2 runs (56 atoms, 18 k-points): 28 s (bands at 56 k-points) and 62 s (bands at 105 k-points) on 16 vCPUs (AMD EPYC).", "r²SCAN single point with band energies, 3 runs (56 atoms, 18 k-points, bands at 4 k-points): 21 to 35 s each on 4 vCPUs (Intel Xeon 6975P-C), summing to 83 s.", "Together these used 2.4 vCPU-hours."]}}